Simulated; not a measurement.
{"formula": "Ba5Bi2O10", "space_group": "Cc", "property": "spin–orbit splittings at the band edges", "method": {"name": "r²SCAN with spin–orbit coupling", "program": "dft", "known_error": "In our tests on 11 semiconductors with no atom heavier than tellurium, r²SCAN's split-off energies were typically 5% under the measured ones (in Carrier and Wei, arXiv:cond-mat/0403409), while its gaps are usually too narrow, and its spin splittings have had only one test against measurement (Sakano et al., arXiv:1205.3005)."}, "notes": ["The bands, and so the gap, were made self-consistent with spin–orbit coupling, with no atom moved.", "Coordinates of k are in the reciprocal axes of the conventional cell.", "The remaining notes are on the crystal's structure and ground state.", "The gap in r²SCAN is typically 20 to 30% too narrow, by our tests."], "caution": "The crystal's structure or ground state is in some doubt; see the notes after the results.", "values": {"r²SCAN_gap_without_the_coupling_eV": 1.87, "r²SCAN_gap_with_the_coupling_eV": 1.89, "valence_top_at": "near k = (0.62, 0.01, 0.16)", "conduction_bottom_at": "Γ", "valence_spin_splitting_meV": 2, "conduction_spin_splitting_meV": 0, "conduction_spin_splitting_coefficient_α_eV_Å": "under 0.05"}, "structure": {"cell": {"a": 6.254, "b": 10.869, "c": 18.474, "beta": 88.55}, "sites": [["Ba", "4a", 0, 0.0088, 0], ["Ba", "4a", 0.0223, 0.0145, 0.7442], ["Ba", "4a", 0.0226, 0.3175, 0.8951], ["Ba", "4a", 0.0475, 0.3409, 0.3507], ["Ba", "4a", 0.505, 0.1685, 0.6235], ["Bi", "4a", 0.0241, 0.3473, 0.7042], ["Bi", "4a", 0.4951, 0.1716, 0.0416], ["O", "4a", 0.0899, 0.4811, 0.2439], ["O", "4a", 0.182, 0.2136, 0.4779], ["O", "4a", 0.2532, 0.3829, 0.6112], ["O", "4a", 0.2119, 0.2353, 0.0032], ["O", "4a", 0.2562, 0.2541, 0.7586], ["O", "4a", 0.2699, 0.1843, 0.2745], ["O", "4a", 0.3157, 0.067, 0.1256], ["O", "4a", 0.4463, 0.4184, 0.3729], ["O", "4a", 0.5182, 0.0174, 0.9781], ["O", "4a", 0.4655, 0.3077, 0.132]], "relaxed_in": "r²SCAN", "starting_structure": "a guess, made by putting other elements into another crystal's structure, and relaxing or resizing it with learned potentials"}, "ground_state": {"method": "r²SCAN", "program": "dft", "energy_above_hull_meV_per_atom": 5, "magnetic_order": "none"}, "notes_on_the_results": {"notes": ["Without the coupling, neither edge is a threefold level that lies clear of the other bands, so no split-off energy is given.", "Spins at the valence edge: the band's two branches lie 2.0 meV apart. The edge is a valley away from the k-points at which time reversal makes them meet, so it has no linear coefficient.", "Spins at the conduction edge: the band's two branches lie within 1 meV of each other. Near Γ they have no splitting that is linear in k, or one with a coefficient under 0.05 eV Å. The fit gives about 0.016, which is too small to be resolved here.", "The remaining notes are on the crystal's structure and ground state.", "The crystal's relaxation moved far from the starting structure."]}, "run_times": {"this_property": ["r²SCAN+SOC single point with band energies (34 atoms, 16 k-points, with a search for the band edges over many further k-points): 3.2 min on 16 vCPUs (AMD EPYC)."]}}